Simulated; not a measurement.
{"formula": "CoFeTa4O12", "space_group": "Cmmm", "property": "orbital make-up of the electronic states", "method": {"name": "r²SCAN+U (U = 2.3 eV on Co and 2.5 eV on Fe), with Löwdin's projections of the states", "program": "our DFT code", "known_error": "In our tests on eleven compounds of Cr to Ni, VASP's U, which acts on other orbitals than our DFT code's, gave the d states 1 to 9 points more of the valence edge, in one made the lowest empty state another band's, and moved the d states' centre up by up to 0.4 eV and the anion's p down by up to 0.6 in the five where those were compared, while another choice of orbitals often changes a share by 10 to 60% of itself."}, "notes": ["Our DFT code projects the states on free atoms' orbitals, made orthogonal by Löwdin's method, and our own script averages over energy, so counts and shares are approximate.", "A shell's centre is the mean energy of the middle 80% of its filled states, over all its element's atoms, and its marks are the means around their 10% and 90% points. Its count includes its share of the bonds, so a formally empty shell has one too.", "What a shell has below the lowest energy that is counted, as in the 2s bands of N, O and F, is left out, so its count can be short.", "Energies are from the valence-band top, and states are counted down to −12 eV. A shell may have gaps between its marks, so its centre is a mean and needn't be a level. Weight in a distant band can pull a mark far out, and the centre too.", "The U lowers the filled states of the shell that it acts on and raises the empty ones, so these figures depend on its size.", "The shares of the highest filled and the lowest empty state are means over any states that are degenerate with them. Those within 0.3 eV can differ, since a flatter band nearby can outweigh that state.", "The rest of the states lies in shells that aren't named, such as most elements' outer s, or in no orbital, as between the atoms. Most metals' empty p shells aren't projected on, so their neighbours' counts and shares take in part of that weight.", "These states are calculated without spin–orbit coupling, which would split Ta 5d.", "The remaining notes are on the crystal's structure and ground state.", "In our tests on oxides, the gap in r²SCAN with a U missed measured ones by 0.5 eV on average, and was about as often too wide as too narrow.", "r²SCAN+U can choose the wrong magnetic order, or give one to a crystal that really has none."], "caution": "The crystal's structure or ground state is in some doubt; see the notes after the results.", "values": {"filled_shells": {"Co 3d": {"electrons_per_atom": 7.1, "centre_eV": -3.39, "lower_mark_eV": -6.1, "upper_mark_eV": -1.3}, "Fe 3d": {"electrons_per_atom": 6.1, "centre_eV": -3.3, "lower_mark_eV": -6.0, "upper_mark_eV": -0.2}, "Ta 5d": {"electrons_per_atom": 2.3, "centre_eV": -5.41, "lower_mark_eV": -6.9, "upper_mark_eV": -3.1}, "O 2p": {"electrons_per_atom": 5.0, "centre_eV": -4.07, "lower_mark_eV": -6.5, "upper_mark_eV": -2.0}}, "shares_within_0.3_eV_of_the_valence_band_top_percent": {"Fe 3d": 89, "O 2p": 7, "Ta 5d": 3, "the rest": 1}, "shares_within_0.3_eV_of_the_conduction_band_bottom_percent": {"Ta 5d": 77, "Co 3d": 12, "O 2p": 8, "Fe 3d": 2, "the rest": 2}, "shares_of_the_highest_filled_state_percent": {"Fe 3d": 89, "O 2p": 8, "Ta 5d": 2, "the rest": 1}, "shares_of_the_lowest_empty_state_percent": {"Ta 5d": 90, "O 2p": 5, "Fe 3d": 3, "Co 3d": 1, "the rest": 1}}, "structure": {"cell": {"a": 6.718, "b": 6.745, "c": 9.182}, "sites": [["Co", "2a", 0, 0, 0], ["Fe", "2c", 0.5, 0, 0.5], ["Ta", "4k", 0, 0, 0.3302], ["Ta", "4l", 0, 0.5, 0.1685], ["O", "4h", 0.1889, 0, 0.5], ["O", "4i", 0, 0.3119, 0], ["O", "8n", 0, 0.2932, 0.32], ["O", "8o", 0.2046, 0, 0.1769]], "relaxed_in": "r²SCAN+U (U = 2.3 eV on Co and 2.5 eV on Fe)", "starting_structure": "a calculated one from the Materials Project"}, "ground_state": {"method": "r²SCAN+U", "program": "our DFT code", "energy_above_hull_meV_per_atom": 0, "magnetic_order": "antiferromagnetic"}, "notes_on_the_results": {"notes": ["The remaining notes are on the crystal's structure and ground state.", "The electrons with a U may settle in several states, and this is the lowest that a search found in this cell."]}, "run_times": {"this_property": ["Our DFT code, r²SCAN+U single point with density of states (36 atoms, 54 k-points, 432-point k-mesh for the density of states, spin-polarised): 8.1 min on 16 vCPUs (AMD EPYC)."]}}